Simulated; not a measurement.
{"material": "amorphous Ti₈₃Bi₁₇ oxide", "nominal_atomic_percent": {"Bi": 5.83, "O": 65.69, "Ti": 28.47}, "how_its_cells_were_made": "The learned potential PET-MAD-S 1.6 cooled 6 melts of about 102 atoms (starting temperature 2900 to 3400 K) at 64 to 75 K/ps, with its pressure corrected to DFT's, to 45% of their starting temperature, and then to 300 K in a few ps. VASP, in r²SCAN+rVV10 without spin, then relaxed each glass's atoms and volume at 0 K. Springs kept the hot anions from pairing. So fast a quench leaves more disorder than a real glass has, and the composition may really crystallise or unmix.", "cell": "Number 2 of 6. One cell's values scatter about the glass's.", "atoms_in_the_cell": {"Bi": 6, "O": 67, "Ti": 29}, "structure": {"method": "A learned potential's quench, last relaxed in r²SCAN+rVV10 by our DFT code.", "cubic_cell_side_angstrom": 10.712, "positions_angstrom": {"Bi": [[9.85, 7.29, 6.35], [1.8, 7.73, 0.36], [7.67, 7.39, 9.09], [8.98, 2.27, 2.29], [5.95, 2.39, 10.49], [2.98, 0.49, 8.57]], "O": [[1.63, 2.19, 10.7], [3.65, 1.17, 6.43], [3.09, 6.61, 3.83], [1.21, 2.12, 5.13], [6.77, 0.36, 9.98], [0.76, 10.18, 9.8], [2.65, 3.65, 2.18], [0.5, 5.01, 4.08], [10.29, 4.12, 1.7], [7.48, 0.34, 1.8], [8.62, 3.87, 3.87], [7.38, 2.43, 8.49], [0.3, 0.85, 7.49], [6.06, 6.2, 2.54], [6.24, 1.27, 6.53], [0.87, 6.11, 6.89], [5.38, 7.06, 8.17], [2.04, 10.53, 1.62], [9.61, 1.19, 0.4], [4.49, 9.64, 5.55], [4.43, 3.79, 6.41], [3.04, 4.5, 9.8], [8.5, 10.27, 6.79], [1.78, 3.39, 7.26], [8.18, 6.08, 4.47], [0.52, 4.63, 9.86], [8.51, 5.97, 1.69], [3.88, 6.92, 0.04], [8.26, 8.69, 0.27], [5.36, 8.21, 3.52], [9.89, 3.74, 7.57], [3.94, 1.96, 4.17], [1.98, 9.46, 4.13], [3.43, 8.44, 2.06], [7.8, 8.48, 3.09], [10.28, 6.99, 0.35], [10.23, 7.17, 3.17], [4.67, 10.46, 3.24], [6.16, 9.71, 7.99], [6.17, 6.38, 10.71], [3.81, 10.39, 10.36], [5.63, 5.79, 5.08], [3.55, 7.5, 5.96], [9.89, 10.25, 4.36], [9.21, 1.96, 5.62], [8.36, 6.01, 7.3], [1.76, 5.76, 1.37], [5.99, 3.41, 3.62], [9.58, 8.19, 8.28], [4.66, 1.9, 8.73], [6.84, 0.21, 4.36], [3.31, 5.71, 7.61], [0.38, 1.28, 2.49], [3.0, 4.33, 4.61], [8.91, 10.66, 9.06], [7.11, 3.85, 6.43], [4.53, 1.56, 1.48], [3.45, 9.08, 7.99], [1.75, 7.0, 9.07], [6.69, 8.1, 5.91], [5.12, 4.13, 1.21], [5.69, 4.38, 8.88], [0.91, 8.9, 7.04], [8.43, 5.21, 9.69], [7.73, 3.5, 0.95], [10.37, 9.47, 1.78], [5.67, 9.16, 1.16]], "Ti": [[7.03, 4.38, 4.7], [5.18, 8.57, 7.05], [0.07, 2.35, 6.55], [2.05, 5.23, 3.2], [2.87, 2.65, 5.63], [10.46, 9.95, 8.29], [0.73, 0.77, 0.59], [1.91, 4.03, 0.37], [4.57, 5.78, 9.26], [9.3, 7.94, 1.84], [6.75, 7.29, 4.34], [4.98, 0.61, 5.05], [3.91, 5.6, 5.64], [3.86, 10.35, 1.4], [7.32, 0.46, 8.09], [8.53, 0.35, 5.23], [9.61, 5.35, 3.26], [5.03, 7.49, 1.48], [0.59, 10.31, 3.19], [2.25, 7.76, 7.47], [4.39, 2.99, 2.57], [9.76, 5.25, 0.25], [3.52, 8.55, 4.13], [8.27, 10.51, 0.15], [6.73, 5.13, 1.21], [8.27, 4.26, 7.95], [6.5, 9.85, 2.8], [5.61, 2.85, 7.42], [1.58, 4.97, 8.2]]}}, "density": {"method": "The volume that VASP's r²SCAN+rVV10 gave after the learned potential's quench.", "known_error": "It was 4% from the measured density (root mean square) in 45 oxide glasses and dense films.", "g_per_cm3": 5.02}, "thermal_conductivity": {"method": "Calculated by the harmonic theory of Allen and Feldman, in r²SCAN+rVV10 without spin, by our plane-wave PAW DFT code. That relaxed the cell's atoms again at its volume, to 0.003 eV/Å, and found its force constants by perturbation theory, at 500 eV and Γ. They were interpolated to 4×4×4 wavevectors, with the long-ranged forces of the Born charges. A mode's diffusivity sums its couplings to the others by the heat flux, and we gave that sum's delta function a Gaussian's standard deviation of 1.1 meV, which is four spacings of the lower half of the modes. The modes have Bose–Einstein statistics, and the structure is frozen at every temperature. Anharmonicity, the long free paths of sound waves, any electrons' heat and a film's interfaces are left out.", "known_error": "It usually reads low, and it failed its check on films. For about 55 bulk oxide glasses at room temperature, it gave a median 0.8 of the measured value, and 0.65 to 1.1 for eight in ten. About a quarter of those were measured as diffusivities, which we multiplied by our own heat capacities. For 19 oxide and nitride films the median was 0.8 too, but that range was 0.5 to 1.6, and it predicted the changes between one laboratory's films no better than assuming none. In–Zn and In–Ga–Zn oxides read 0.45 to 0.75, and no oxide of Hf or Zr could be checked. Other temperatures are nearly unchecked, and the cold values can be much lower still, as Si₃N₄'s was at 100 K.", "at_300_k_w_per_m_k": 1.01, "along_x_y_and_z_at_300_k_w_per_m_k": [1.03, 1.03, 0.976], "by_temperature_w_per_m_k": {"100 K": 0.444, "150 K": 0.661, "200 K": 0.82, "250 K": 0.933, "300 K": 1.01, "400 K": 1.11, "500 K": 1.17, "600 K": 1.2}}, "dielectric_response": {"method": "Perturbation theory in r²SCAN+rVV10 by our DFT code, on a shifted 2×2×2 mesh, with the ions' part from the harmonic modes at Γ. One soft mode can dominate that part in a cell.", "known_error": "These weren't themselves checked against measurements. In 356 oxide cells both constants were a median 2% above those of a method in VASP, whose static constant erred by about 25% against measured oxides. That one was 1.6 to 1.8 times too high for five of nine films with much La or Zr, and only 0.4 to 0.6 of the four highest measured constants, those of Nb₂O₅, SrTa₂O₆, LaLuO₃ and a bismuth borate.", "electronic_dielectric_constant": 5.69, "static_dielectric_constant": 29.3, "mean_born_charges_e": {"Bi": 4.73, "O": -2.71, "Ti": 5.27}}, "run_times": ["r²SCAN+rVV10 relaxation, perturbation theory with a field and Allen–Feldman sums in our DFT code (102 atoms): 682 s on 16 vCPUs (AMD EPYC)."]}